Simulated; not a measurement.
{"formula": "CsRbKI3", "space_group": "P2_1/m", "property": "Bader charges", "method": {"name": "r²SCAN+rVV10, with Bader's analysis of the density", "program": "our DFT code", "known_error": "In our tests on over 100 crystals, our DFT code's and VASP's mean charges of an element differed by 0.01 e in the median, and by about 0.3 e at most, in perchlorates, where our DFT code's match a calculation with all the electrons."}, "notes": ["A Bader charge is not an oxidation state: in a salt it's usually smaller, and in an alloy it also counts how the atoms share the space.", "Our own script averages the atoms' charges, and gives any maximum of the density on a bond between two like atoms of a non-metal or metalloid to those atoms.", "The values leave out spin–orbit coupling.", "The remaining notes are on the crystal's structure and ground state.", "The gap of a halide in r²SCAN+rVV10 is typically 25 to 35% too narrow, by our tests.", "With spin–orbit coupling a gap in r²SCAN+rVV10 is usually too narrow, so it needn't be nearer the real one than the gap without."], "values": {"mean_charges_e": {"Cs": 0.82, "Rb": 0.83, "K": 0.82, "I": -0.82}, "mean_basin_volumes_Å3": {"Cs": 41.5, "Rb": 30.4, "K": 23.3, "I": 61.9}}, "structure": {"cell": {"a": 9.038, "b": 4.986, "c": 13.604, "beta": 102.91}, "sites": [["Cs", "2e", 0.1466, 0.25, 0.1918], ["Rb", "2e", 0.7355, 0.25, 0.4505], ["K", "2e", 0.3746, 0.25, 0.8594], ["I", "2e", 0.057, 0.25, 0.666], ["I", "2e", 0.552, 0.25, 0.6619], ["I", "2e", 0.7476, 0.25, 0.005]], "relaxed_in": "r²SCAN+rVV10", "starting_structure": "a calculated one from the Alexandria database"}, "ground_state": {"method": "r²SCAN+rVV10", "program": "our DFT code", "energy_above_hull_meV_per_atom": 43, "magnetic_order": "none"}, "notes_on_the_results": {"notes": ["The basins leave out 6% of the cell, where the density is under 0.001 electrons per bohr³."]}, "run_times": {"this_property": ["Our DFT code, r²SCAN+rVV10 single point with Bader charges (12 atoms, 72 k-points): 25 s on 16 vCPUs (Intel Xeon)."]}}